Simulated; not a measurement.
{"formula": "Pd12Ga3Sn", "space_group": "P4/mmm", "property": "Mössbauer parameters", "of": {"nucleus": "119Sn"}, "method": {"name": "r²SCAN", "program": "dft", "known_error": "In our tests its isomer shifts missed 27 measured ones by 0.12 mm/s on average, and its splittings were typically a quarter off, and too large for tin(II)."}, "notes": ["The parameters are for atoms at rest. Velocities are for the γ ray of 23.87 keV. The splitting has the sign of eQVzz, for the excited level's tabulated quadrupole moment Q of −132 mb (Stone, IAEA, INDC(NDS)-0833, 2021).", "The isomer shift is against CaSnO₃ or SnO₂, from the density at the nucleus by a straight line that is fitted to the measured shifts of 27 sites. How well it ranks similar crystals hasn't been tested.", "Spin–orbit coupling is left out, which can move the gradients at and beside Sn. In our tests it moved some heavy elements' by next to nothing, and Bi's in Bi₂Se₃ by over half."], "structure": {"cell": {"a": 3.934, "c": 15.516}, "sites": [["Pd", "1a", 0, 0, 0], ["Pd", "1b", 0, 0, 0.5], ["Pd", "2g", 0, 0, 0.2455], ["Pd", "4i", 0, 0.5, 0.1224], ["Pd", "4i", 0, 0.5, 0.3683], ["Ga", "1c", 0.5, 0.5, 0], ["Ga", "2h", 0.5, 0.5, 0.2445], ["Sn", "1d", 0.5, 0.5, 0.5]], "relaxed_in": "r²SCAN", "starting_structure": "a calculated one from the Alexandria database"}, "values": {"sites": {"Sn": {"isomer_shift_mm_per_s": 1.66, "quadrupole_splitting_mm_per_s": -0.07, "Vzz_1e21_V_per_m2": 0.8, "asymmetry": 0, "Vzz_axis": "along c"}}}, "ground_state": {"method": "r²SCAN", "program": "dft", "energy_above_hull_meV_per_atom": 51, "magnetic_order": "none"}, "notes_on_the_results": {"notes": ["At Sn, a coarser mesh of k-points changes the quadrupole splitting by 0.01 mm/s.", "By Löwdin's projections, Sn's valence shell holds 1.40 s and 2.47 p electrons, of which the p orbital along the axis of Vzz holds 0.82 electrons, and the two across it 0.83 each on average. These counts move charge from anions to cations, so they compare only between sites with like neighbours, and to about 0.03 electron. In our tests an imbalance of under 0.2 electron followed the gradient poorly. In a few test crystals an s electron was worth about +3.6 mm/s of shift, and a p electron −0.4."]}, "run_times": {"this_property": ["r²SCAN single point with electric field gradients (16 atoms, 768 k-points): 26 s on 16 vCPUs (Intel Xeon).", "r²SCAN single point with electric field gradients (16 atoms, 392 k-points): 54 s on 4 vCPUs (Intel Xeon).", "r²SCAN single point (16 atoms, 864 k-points): 51 s on 16 vCPUs (Intel Xeon).", "Together these used 24 vCPU-minutes."]}}